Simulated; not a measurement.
{"formula": "La3YO6", "space_group": "R-3", "property": "point defect", "of": {"defect": "Y on La's site"}, "method": {"name": "r²SCAN supercell at one k-point, searched from several starting structures in PBEsol, relaxed in VASP, given its energies by single points in our DFT code, corrected for its size, and set against HSE06's band edges", "program": "VASP 6.6.1 for the supercells' structures, with our DFT code for their energies, our DFT code for the band edges and the permittivity, and pydefect 0.10.1 for the correction", "known_error": "This sort of defect wasn't checked systematically, but donors' levels deeper than 0.1 eV were 0.4 eV from measured ones on average, and anion vacancies' 0.6 eV, and localised holes were up to 0.8 eV too deep; formation energies were 0.5 eV off for Schottky and Frenkel pairs, nearly all in halides, and a like calculation of neutral oxygen vacancies was 0.8 eV off. All those tests but the oxygen vacancies' had VASP's energies for the supercells, and not our DFT code's. The cells weren't relaxed again in our DFT code, which would usually change the energies only slightly. A capture's relaxation and emission peak are more sensitive to that."}, "notes": ["Charges from +4 to −2 were calculated, in a supercell of 60 atoms whose images lie 10.1 Å apart. There, at one mean-value k-point, away from Γ, VASP relaxed 21 defect structures with PBEsol, and then, with r²SCAN, the best at each charge that the defect held. A relaxation stops, often at its first step in the second functional, once it is predicted to gain under 4 meV more in the first or 8 meV in the second, and that gain is counted. One that runs out of steps may have up to 50 meV left. The size correction (after Kumagai and Oba) uses a static permittivity of 14.9 to 16.6 by axis.", "The remaining notes are on the crystal's structure and ground state.", "The gap in r²SCAN is typically 20 to 30% too narrow, by our tests."], "caution": "Some of these results are doubtful; see the notes after them.", "structure": {"cell": {"a": 10.145, "c": 11.787}, "sites": [["La", "18f", 0.0384, 0.2661, 0.2089], ["Y", "3a", 0, 0, 0], ["Y", "3b", 0, 0, 0.5], ["O", "18f", 0.0274, 0.1845, 0.8776], ["O", "18f", 0.0303, 0.2121, 0.4056]], "relaxed_in": "r²SCAN", "starting_structure": "a calculated one from the Alexandria database"}, "values": {"host_band_gap_eV": 5.38, "stable_charges": null, "transition_levels": [{"charges": "+2/+1", "above_valence_band_eV": null, "below_conduction_band_eV": null}, {"charges": "+1/0", "above_valence_band_eV": null, "below_conduction_band_eV": null}, {"charges": "0/-1", "above_valence_band_eV": 5.11, "below_conduction_band_eV": 0.28}], "formation_energy_with_fermi_level_at_valence_band_top_eV": {"+2": null, "+1": -0.36, "0": 0.27, "-1": 5.38, "-2": 11.51}, "formation_energy_with_fermi_level_in_mid_gap_eV": 0.27, "growth_for_these_energies": {"favours_the_defect": "most", "chemical_potentials_from_elements_at_0_K_eV": {"Y": -0.47, "La": 0.0}, "in_equilibrium_with": ["solid La₂O₃ from the Materials Project", "solid Y₂O₃ from the Materials Project"]}, "unpaired_electrons": {"+2": null, "+1": 1, "0": 0, "-1": 1}, "capture_of_a_carrier": {"charge_before": 1, "captures": "electron", "zero_phonon_line_eV": 4.75, "relaxation_energy_eV": 1.17, "mean_phonon_energy_meV": 49, "huang_rhys_factor": 23.9, "classical_barrier_to_nonradiative_capture_eV": 2.72, "emission_peak_if_radiative_eV": 3.57, "emission_width_at_300_K_eV": 0.66}}, "ground_state": {"method": "r²SCAN", "program": "our DFT code", "energy_above_hull_meV_per_atom": 4, "magnetic_order": "none"}, "notes_on_the_results": {"notes": ["Aligned by the mean electrostatic potential, HSE06's valence-band top lies 0.69 eV below r²SCAN's, and its conduction-band bottom 0.36 eV above r²SCAN's, whose gap is 4.34 eV with the supercell's settings. Unless it is said below, a deep level stays put while those edges move, so its depth changes by that edge's shift.", "The formation energies and levels are from single points in our DFT code with r²SCAN, at the same k-point, on the structures that VASP relaxed: the perfect cell's and the defect's at charges of +2, 0, −1 and −2, and also as the trapped hole distorts it. The elements' energies are our DFT code's too, as the chemical potentials are. The structures, the spins, the orbitals that decide which states count and the relaxation that follows a capture are VASP's. So are r²SCAN's own gap and band edges above, and the energy by which the perfect crystal traps a carrier, which therefore compares only roughly with the energies here. Any other structure's energy is VASP's, plus the two codes' difference at the nearest of those charges.", "The level (+2/+1) isn't settled, since if the localised hole comes out too deep, it comes out too near the valence band. At the level (+1/0) the hole is localised on a pair of O that were 2.90 Å apart. Its energy is taken from the orbital that it empties, in the distorted cell with that orbital filled, since r²SCAN would spread it out, and moves with the valence-band top from r²SCAN to HSE06.", "At a charge of 0, it has 6 O at 2.26 to 2.42 Å, where La had 6 O at 2.37 to 2.52 Å. At a charge of −1, with one unpaired electron and 73% of the atoms' spin on one Y and three La, it has 6 O at 2.27 to 2.37 Å, where La had 6 O at 2.37 to 2.52 Å. At a charge of +2, it has 6 O at 2.24 to 2.34 Å, where La had 6 O at 2.37 to 2.52 Å, and lies 0.4 Å off the site, and 2 O atoms have moved 0.8 Å towards the defect's site, and two O have formed a bond of 1.55 Å. At a charge of +1 the defect has the localised hole. It is shared by two O, which close from 2.90 to 2.52 Å and hold 44% and 36% of its orbital.", "These energies put the crystal 4 meV per atom above its competing phases of other formulas, which is within the functional's error, so it is taken as level with them, which narrows the chemical potentials' range or fixes them.", "At a charge of +1 the defect can capture an electron from the conduction-band bottom, which frees 4.75 eV. The atoms then move, by 2.7 amu^½ Å in mass-weighted distance, and give 1.17 eV to phonons, so the emission peaks at 3.57 eV. Of that relaxation, 0.34 eV is the correction for the cell's size, mostly for the ions' polarisation beyond it. The motion and its forces are only those within the cell. By the forces that set off that motion, the phonons' mean energy is 49 meV, and so the Huang–Rhys factor is 24. That makes the band 0.56 eV wide at half its height in the cold, and 0.66 eV at 300 K. The two states' parabolas cross 2.7 eV up, which is the classical barrier to capture without light. Any error in HSE06's gap passes into these energies. Stiff modes rule the phonons' mean energy, so the Huang–Rhys factor is a lower bound. In our tests in GaN, this method's emission peaks were 0.15 to 0.9 eV too low.", "Much of the conduction-band bottom lies on La, whose 4f levels r²SCAN misplaces, so the defect's levels are less sure than usual.", "By this method a hole also traps itself in the perfect crystal, by 0.47 eV, so no more than the rest of its depth binds it to the defect.", "O₂ is taken as no richer than at 1000 K and 1 bar, and all else is at 0 K. With the Fermi level near enough to the valence-band top its energy is below zero, so it would form until it had pushed the Fermi level back.", "At a charge of −2, where it isn't stable, the last carriers may be the band's own, which only so small a cell holds near the defect. The level (0/−1) lies inside r²SCAN's own conduction band, and would leave the gap if it moved with that edge to HSE06's. The charge +1 came out stable by no more than this method's error, so it may not be stable at all. An electron that might trap itself beside it wasn't sought. This Y has no valence electron left to give once the defect's charge is 0, so at +2 the further holes are on the host's atoms. Only the nearest neighbours are listed, so longer bonds may be left out. Where Y has a partly filled d shell, its levels are less sure, since r²SCAN misplaces such a shell. HSE06 often makes so wide a gap too narrow, by a few tenths of an eV or, in the widest, by over 2 eV, so levels may lie further from one edge or both than is given, and one just inside the true gap may be missed. The edges' error also passes into the formation energies of charged states, and of those with a shallow or localised carrier.", "With two or more holes, this defect may have a lower structure than the search found, since the atoms around it can then bond or move in more ways than were tried. So the values that this is likeliest to change aren't given, and the others are for the structures that were found.", "The remaining notes are on the crystal's structure and ground state.", "Learned potentials relaxed some other structures of this formula and put them higher, and DFT didn't calculate them, so one may still be lower."]}, "run_times": {"this_property": ["Our DFT code, r²SCAN single point, 7 runs: from 11 s (20 atoms, 32 k-points) to 56 s (60 atoms, 1 k-point) on 4 vCPUs (Intel Xeon), summing to 4.7 min.", "Our DFT code, HSE06 single point with band energies (20 atoms, 3×3×3 k-mesh, bands at 1 k-point): 72 s on 16 vCPUs (AMD EPYC).", "Our DFT code, r²SCAN single point with band energies (20 atoms, 54 k-points, bands at 4 k-points): 6 s on 16 vCPUs (AMD EPYC).", "Our DFT code, r²SCAN single point with band energies (20 atoms, 54 k-points, bands at 13 k-points): 36 s on 4 vCPUs (Intel Xeon).", "Our DFT code, r²SCAN DFPT Γ-point phonons, permittivity and Born charges with their ground state (20 atoms, 32 k-points, further k-points of its own for the field's response): 32 s on 16 vCPUs (AMD EPYC).", "pydefect, finite-size charge corrections, 30 runs: 2 to 4 s each on 4 vCPUs (AMD EPYC), summing to 72 s.", "Its runs, timed or not, include those on the perfect crystal, and any on an element, but not those behind its hull of competing phases."]}}